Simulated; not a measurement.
{"formula": "TlTi2Cl6", "space_group": "C2/m", "property": "relaxed structure and formation energy", "method": {"name": "r²SCAN+U+rVV10 (U = 1.4 eV on Ti)", "program": "our DFT code", "known_error": "On oxides and halides with a U in our tests, it missed measured formation enthalpies by 0.03 eV per atom and volumes by 2% on average. Its competing phases and elements may have used any of our builds. Put on one zero, their energies agreed within 0.13 meV per atom in nine of ten, but about one magnetic run in fifty ended in another state."}, "notes": ["A learned potential took the relaxation's first steps, and DFT finished it. No distortion of lower symmetry was looked for, except any that an order of spins or orbitals brings, so the crystal may be unstable against one.", "The values with spin–orbit coupling rest on a further run, with no atom moved and the spins started along c. All the others leave it out. In our tests on six compounds, our DFT code and VASP differed by 0.01 eV per atom on average in the coupling's effect on the formation energy.", "The hull is built from a list of measured and predicted phases of these elements, in the same method. Most of those were relaxed by a learned potential and then loosely by DFT, which in a few left the potential's cell as it was.", "The energies of the metals with a U, and of O₂, F₂ and Cl₂, each have a shift that is fitted to measured formation enthalpies.", "A label such as Cl1 counts that element's sites, in the structure's order.", "The formation energy is relative to hcp Tl, Ti's fitted energy and Cl₂'s fitted energy.", "In our tests on five chlorides and bromides, the gap in r²SCAN with a U was up to 1.5 eV too narrow.", "r²SCAN+U+rVV10 can choose the wrong magnetic order, or give one to a crystal that really has none.", "A U can give moments to a compound with one d electron that really has none, as it does the metal SrVO₃, and VO₂, whose ions really pair.", "With a U, an order of the d orbitals can distort a crystal far more than it really does."], "caution": "Some of these results are doubtful; see the notes after them.", "values": {"formation_energy_eV_per_atom": -1.724, "energy_above_hull_meV_per_atom": 25, "band_gap_eV": 0.56, "gap_is_direct": false, "least_direct_gap_eV": 0.57, "density_g_per_cm3": 3.41, "volume_Å3_per_atom": 27.74, "magnetic_order": "ferromagnetic", "kind_of_order_is_decided_in_this_method": false, "net_moment_μB_per_formula_unit": 3.0, "formation_energy_with_spin_orbit_eV_per_atom": -1.703, "band_gap_with_spin_orbit_eV": 0.55, "dimensions_of_bonding": 3, "is_polar": false, "nearest_neighbours_Å": {"Ti–Cl": 2.46, "Tl–Cl": 3.13}, "neighbours": {"Tl": "6 Cl (4 at 3.13 and 2 at 3.18 Å) [TlCl₆ octahedron, angles 75 to 105°]", "Ti": "6 Cl (2 at 2.46, 2 at 2.50 and 2 at 2.51 Å) [TiCl₆ octahedron, angles 83 to 96°]", "Cl1": "2 Ti at 2.46 Å (88° apart) and 1 Tl at 3.18 Å", "Cl2": "2 Ti at 2.50 and 2.51 Å (97° apart) and 1 Tl at 3.13 Å"}, "shortest_distances_of_other_pairs_Å": {"Ti–Ti": 3.41}, "lowest_mixture_of_other_formulas": [{"formula": "TlTi4Cl11", "space_group": "Pnma", "share_of_atoms": 0.444, "formation_energy_eV_per_atom": -1.815, "structure_is_by_analogy": true}, {"formula": "Tl3Ti2Cl9", "space_group": "Cmc2_1", "share_of_atoms": 0.389, "formation_energy_eV_per_atom": -1.616, "structure_is_by_analogy": true}, {"formula": "TiCl2", "space_group": "P-3m1", "share_of_atoms": 0.167, "formation_energy_eV_per_atom": -1.881, "structure_is_from": "the Materials Project"}], "energy_above_that_mixture_meV_per_atom": 25}, "structure": {"cell": {"a": 6.394, "b": 10.771, "c": 7.253, "beta": 90.89}, "sites": [["Tl", "2a", 0, 0, 0], ["Ti", "4h", 0, 0.3415, 0.5], ["Cl", "4i", 0.3714, 0, 0.7135], ["Cl", "8j", 0.1711, 0.1761, 0.3114]], "relaxed_in": "r²SCAN+U+rVV10 (U = 1.4 eV on Ti)", "before_relaxation": {"source": "a calculated one from the Alexandria database", "space_group": "P-31m", "cell": {"a": 6.177, "c": 7.698}, "sites": [["Tl", "1a", 0, 0, 0], ["Ti", "2d", "1/3", "2/3", 0.5], ["Cl", "6k", 0.3479, 0, 0.3133]]}}, "notes_on_the_results": {"notes": ["Another state ties with parallel spins, which are shown by convention.", "The crystal's relaxation began in space group P-31m with 9 atoms in the primitive cell, and didn't keep that symmetry.", "Through its 6 Cl, Tl shares corners with 12 Ti. Through its 6 Cl, Ti shares edges with 3 Ti, and corners with 6 Tl.", "No other structure of this formula was found to lie lower.", "The magnetic order is undecided, since the lowest states are too close to rank with confidence.", "Occupations of the d shells' natural orbitals, out of 1 for each spin, with U = 1.4 eV on Ti: Ti, majority 0.99, 0.56, 0.20, 0.18, 0.07 and minority 0.17 × 2, 0.06, 0.05 × 2.", "The electrons with a U may settle in several states, and this is the lowest that a search found in this cell. The orbitals with a U have less symmetry than the starting structure, and the atoms were free to follow.", "The band gap is indirect, from the zone-boundary point k = (0.5, 0.5, −0.5) to Γ. Both edges of the gap belong to the majority spin. The least direct gap within one spin lies at Γ. Here k is in the reciprocal axes of the conventional cell.", "Spin–orbit coupling changes the gap by at most a third, and on average narrows the direct gaps by under a third of the least one, so the bands are taken not to be inverted by it."]}, "run_times": {"relaxation_and_ground_state": ["The learned potential PET-MAD, first guess at the structure, which DFT may not use (9 atoms): 13 s on 4 vCPUs (AMD EPYC).", "Our DFT code, r²SCAN+U+rVV10 single point, 5 runs (9 atoms, spin-polarised): from 39 s to 10 min (both of those: 48 k-points) on 4 vCPUs (Intel Xeon), summing to 14 min.", "Our DFT code, r²SCAN+U+rVV10 search for the lowest filling of the orbitals, 3 runs (9 atoms, 12 k-points, spin-polarised, light settings): 25 s to 4.0 min each on 4 vCPUs (Intel Xeon), summing to 7.9 min.", "Our DFT code, r²SCAN+U+rVV10 single point, 10 runs (9 atoms): from 10 s (48 k-points, light settings) to 2.4 min (48 k-points, spin-polarised) on 4 vCPUs (Intel Xeon), summing to 4.9 min.", "Our DFT code, r²SCAN+U+rVV10 single point, 14 runs (spin-polarised): from 7 s (18 atoms, 30 k-points, light settings) to 30 s (36 atoms, 16 k-points, light settings) on 16 vCPUs (Intel Xeon), summing to 3.9 min.", "Our DFT code, r²SCAN+U+rVV10 relaxation, 6 runs (spin-polarised): from 9 s (9 atoms, 72 k-points, 2 steps) to 43 s (18 atoms, 96 k-points, 2 steps) on 16 vCPUs (Intel Xeon), summing to 2.7 min.", "Our DFT code, r²SCAN+U+rVV10 single point with band energies, 3 runs (9 atoms, spin-polarised): from 9 s (48 k-points, bands at 15 k-points) to 28 s (192 k-points, bands at 27 k-points) on 16 vCPUs (Intel Xeon), summing to 61 s.", "Our DFT code, r²SCAN+U+rVV10+SOC single point with band energies, 2 runs (9 atoms, 48 k-points): 19 s (bands at 15 k-points) and 30 s (with a search for the band edges over many further k-points) on 16 vCPUs (Intel Xeon).", "Together these used 4.0 vCPU-hours."]}}